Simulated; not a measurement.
{"series": "Wet etching by H₃PO₄, with 1 further water molecule: MO₂(OH)–OMO₂OH", "what_changes": "the element M", "about": "These values are gathered from the members' own records, and the series may have further members that aren't given here. A pair of members is compared in the methods that have both. The methods disagree on it if two put it in opposite orders, each by more than any stated margin, and it's otherwise too close to tell if one is within that margin. Signs are counted likewise. A percentage is null where the mean size is within the margin. Agreement between methods doesn't show that they're right.", "quantities": [{"quantity": "the free-energy barrier at 25 °C, in kJ/mol, as the largest rise from the separate reactants, their complex or an intermediate", "methods_and_checks": ["Each cluster is a free molecule, whose name gives the bond that breaks after a dash, or as atoms 1 and 2 of its SMILES, and one step's rate isn't a film's etch rate. The functionals' values are def2-TZVPD single points by PySCF 2.15.1, in SMD water unless another continuum is named, on B3LYP-D4's structures, which a learned potential proposed, and with B3LYP-D4's vibrations. Any CCSD(T) is Psi4 1.11's DLPNO, with MP2's correction to the basis limit and ωB97M-V's solvation. The separate reactants are the cluster alone, and the etchant with its waters, each at 1 mol/L but for water, which is pure. Every method's barrier is along the path whose top is the lowest found by ωB97M-V, though it may start from a minimum beside that path, and every method's highest free energy is on that same path, which needn't be the lowest by the other methods. These calculations missed their check against measurements. ωB97M-V's barriers are 13 kJ/mol (17%) off on average for molecules in water, and order 49 of 53 clearly different pairs rightly, but its differences are about as far off as the measured ones are large. Against films' etch rates it's 27 kJ/mol (30%) off for Si, Ge and their compounds, and 44 (54%) too low for metals' oxides. It orders only 24 of 35 clear pairs of films rightly, and wrongly makes nitride faster than silica in dilute HF, and Ge slower than Si in H₂O₂.", "A metal starts with at most four neighbours here, fewer than it has in many solids, and so may react far more easily than its film. Its levels include its uptake of water, which is taken to be fast, so they aren't like for like with a nonmetal's. It can take up only the case's own few waters, which it shares with any second metal, so it may still have too few."], "members": [{"member": "MoO₂(OH)–OMoO₂OH", "note": "Binding first.", "ωB97M-V": 40.4, "r²SCAN-D4": 28.5, "LC-ωPBE-D3(BJ)": 35.9, "ωB97M-V in C-PCM": 48.3}, {"member": "WO₂(OH)–OWO₂OH", "note": "Binding first.", "ωB97M-V": 34.5, "PBE0-D3(BJ)": 35.5, "r²SCAN-D4": 35.5, "LC-ωPBE-D3(BJ)": 38.3, "ωB97M-V in C-PCM": 51.3}]}, {"quantity": "the path's highest free energy above the separate reactants at 25 °C, in kJ/mol", "methods_and_checks": ["Each cluster is a free molecule, whose name gives the bond that breaks after a dash, or as atoms 1 and 2 of its SMILES, and one step's rate isn't a film's etch rate. The functionals' values are def2-TZVPD single points by PySCF 2.15.1, in SMD water unless another continuum is named, on B3LYP-D4's structures, which a learned potential proposed, and with B3LYP-D4's vibrations. Any CCSD(T) is Psi4 1.11's DLPNO, with MP2's correction to the basis limit and ωB97M-V's solvation. The separate reactants are the cluster alone, and the etchant with its waters, each at 1 mol/L but for water, which is pure. Every method's barrier is along the path whose top is the lowest found by ωB97M-V, though it may start from a minimum beside that path, and every method's highest free energy is on that same path, which needn't be the lowest by the other methods. These calculations missed their check against measurements. ωB97M-V's barriers are 13 kJ/mol (17%) off on average for molecules in water, and order 49 of 53 clearly different pairs rightly, but its differences are about as far off as the measured ones are large. Against films' etch rates it's 27 kJ/mol (30%) off for Si, Ge and their compounds, and 44 (54%) too low for metals' oxides. It orders only 24 of 35 clear pairs of films rightly, and wrongly makes nitride faster than silica in dilute HF, and Ge slower than Si in H₂O₂.", "A metal starts with at most four neighbours here, fewer than it has in many solids, and so may react far more easily than its film. Its levels include its uptake of water, which is taken to be fast, so they aren't like for like with a nonmetal's. It can take up only the case's own few waters, which it shares with any second metal, so it may still have too few."], "members": [{"member": "MoO₂(OH)–OMoO₂OH", "ωB97M-V": 23.3, "PBE0-D3(BJ)": 13.5, "r²SCAN-D4": 11.2, "LC-ωPBE-D3(BJ)": 16.1, "ωB97M-V in C-PCM": 15.6}, {"member": "WO₂(OH)–OWO₂OH", "ωB97M-V": 5.7, "PBE0-D3(BJ)": 7.4, "r²SCAN-D4": -3.2, "LC-ωPBE-D3(BJ)": 3.3, "ωB97M-V in C-PCM": -0.5}], "agreement": {"margin": 4.0, "all methods": {"on_each_member's_sign": {"agree": 1, "disagree": 0, "too_close_to_tell": 1}, "on_each_pair's_order": {"agree": 1, "disagree": 0}}, "PBE0-D3(BJ) against ωB97M-V": {"on_each_member's_sign": {"agree": 2, "disagree": 0}, "on_each_pair's_order": {"agree": 1, "disagree": 0}, "mean_difference": -4.05, "mean_absolute_difference_as_percent_of_the_mean_size": 39.7, "mean_absolute_difference_in_changes_between_members_as_percent_of_their_mean_size": 65.3}, "r²SCAN-D4 against ωB97M-V": {"on_each_member's_sign": {"agree": 1, "disagree": 0, "too_close_to_tell": 1}, "on_each_pair's_order": {"agree": 1, "disagree": 0}, "mean_difference": -10.5, "mean_absolute_difference_as_percent_of_the_mean_size": 72.4, "mean_absolute_difference_in_changes_between_members_as_percent_of_their_mean_size": 18.2}, "LC-ωPBE-D3(BJ) against ωB97M-V": {"on_each_member's_sign": {"agree": 1, "disagree": 0, "too_close_to_tell": 1}, "on_each_pair's_order": {"agree": 1, "disagree": 0}, "mean_difference": -4.8, "mean_absolute_difference_as_percent_of_the_mean_size": 33.1, "mean_absolute_difference_in_changes_between_members_as_percent_of_their_mean_size": 27.3}, "ωB97M-V in C-PCM against ωB97M-V": {"on_each_member's_sign": {"agree": 1, "disagree": 0, "too_close_to_tell": 1}, "on_each_pair's_order": {"agree": 1, "disagree": 0}, "mean_difference": -6.95, "mean_absolute_difference_as_percent_of_the_mean_size": 47.9, "mean_absolute_difference_in_changes_between_members_as_percent_of_their_mean_size": 8.5}}}, {"quantity": "the free energy of the whole reaction with the neutral reagent, between separate molecules with no explicit water at 25 °C, in kJ/mol", "methods_and_checks": ["Each cluster is a free molecule, whose name gives the bond that breaks after a dash, or as atoms 1 and 2 of its SMILES, and one step's rate isn't a film's etch rate. The functionals' values are def2-TZVPD single points by PySCF 2.15.1, in SMD water unless another continuum is named, on B3LYP-D4's structures, which a learned potential proposed, and with B3LYP-D4's vibrations. Any CCSD(T) is Psi4 1.11's DLPNO, with MP2's correction to the basis limit and ωB97M-V's solvation. The separate reactants are the cluster alone, and the etchant with its waters, each at 1 mol/L but for water, which is pure.", "Against eight measured equilibria, ωB97M-V's net reactions are 28 kJ/mol (109%) too favourable for the four in which HF replaces a borate's OH, and 6 (47%) off on average for the rest."], "members": [{"member": "MoO₂(OH)–OMoO₂OH", "ωB97M-V": 11.1, "PBE0-D3(BJ)": 13.2, "r²SCAN-D4": 13.8, "LC-ωPBE-D3(BJ)": 11.1, "CCSD(T)": 18.6, "ωB97M-V in C-PCM": 16.7}, {"member": "WO₂(OH)–OWO₂OH", "ωB97M-V": 14.0, "PBE0-D3(BJ)": 14.7, "r²SCAN-D4": 15.7, "LC-ωPBE-D3(BJ)": 13.2, "CCSD(T)": 20.1, "ωB97M-V in C-PCM": 14.7}], "agreement": {"margin": 4.0, "all methods": {"on_each_member's_sign": {"agree": 2, "disagree": 0}, "on_each_pair's_order": {"agree": 0, "disagree": 0, "too_close_to_tell": 1}}, "PBE0-D3(BJ) against ωB97M-V": {"on_each_member's_sign": {"agree": 2, "disagree": 0}, "on_each_pair's_order": {"agree": 0, "disagree": 0, "too_close_to_tell": 1}, "mean_difference": 1.4, "mean_absolute_difference_as_percent_of_the_mean_size": 11.2, "mean_absolute_difference_in_changes_between_members_as_percent_of_their_mean_size": null}, "r²SCAN-D4 against ωB97M-V": {"on_each_member's_sign": {"agree": 2, "disagree": 0}, "on_each_pair's_order": {"agree": 0, "disagree": 0, "too_close_to_tell": 1}, "mean_difference": 2.2, "mean_absolute_difference_as_percent_of_the_mean_size": 17.5, "mean_absolute_difference_in_changes_between_members_as_percent_of_their_mean_size": null}, "LC-ωPBE-D3(BJ) against ωB97M-V": {"on_each_member's_sign": {"agree": 2, "disagree": 0}, "on_each_pair's_order": {"agree": 0, "disagree": 0, "too_close_to_tell": 1}, "mean_difference": -0.4, "mean_absolute_difference_as_percent_of_the_mean_size": 3.2, "mean_absolute_difference_in_changes_between_members_as_percent_of_their_mean_size": null}, "CCSD(T) against ωB97M-V": {"on_each_member's_sign": {"agree": 2, "disagree": 0}, "on_each_pair's_order": {"agree": 0, "disagree": 0, "too_close_to_tell": 1}, "mean_difference": 6.8, "mean_absolute_difference_as_percent_of_the_mean_size": 54.2, "mean_absolute_difference_in_changes_between_members_as_percent_of_their_mean_size": null}, "ωB97M-V in C-PCM against ωB97M-V": {"on_each_member's_sign": {"agree": 2, "disagree": 0}, "on_each_pair's_order": {"agree": 0, "disagree": 0, "too_close_to_tell": 1}, "mean_difference": 3.15, "mean_absolute_difference_as_percent_of_the_mean_size": 25.1, "mean_absolute_difference_in_changes_between_members_as_percent_of_their_mean_size": null}}}]}